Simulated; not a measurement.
{"formula": "Y8Ag2Ga", "space_group": "C2/m", "property": "magnetic ground state among collinear orders", "method": {"name": "r²SCAN", "program": "dft", "known_error": "On metals with no moment on V to Ni or in an f shell in our tests, it told rightly whether a magnet has a net moment or is an antiferromagnet in 4 of 7, gave moments to 7 of 18 that have no magnetic order, and made weak magnets' moments several times too large. Its competing phases and elements may have used any of our builds. Put on one zero, their energies agreed within 0.13 meV per atom in nine of ten, but about one magnetic run in fifty ended in another state."}, "notes": ["The moments are spins alone, and a site's is that within a sphere whose radius is about 0.4 of its atom's shortest bond.", "A label such as Y1 counts that element's sites, in the structure's order.", "The polarisation is averaged over about 0.1 eV."], "caution": "Some of these results are doubtful; see the notes after them.", "structure": {"cell": {"a": 17.831, "b": 5.228, "c": 6.918, "beta": 107.41}, "sites": [["Y", "4i", 0.0918, 0, 0.4536], ["Y", "4i", 0.1679, 0, 0.9783], ["Y", "4i", 0.3024, 0, 0.6833], ["Y", "4i", 0.4707, 0, 0.2163], ["Ag", "4i", 0.3174, 0, 0.2814], ["Ga", "2a", 0, 0, 0]], "relaxed_in": "r²SCAN", "starting_structure": "a calculated one from the Alexandria database"}, "values": {"magnetic_order": "ferromagnetic", "kind_of_order_is_decided_in_this_method": false, "net_moment_μB_per_formula_unit": 0.92, "magnetisation_T": 0.035, "site_moments_μB": {"Y1": 0.14, "Y4": 0.06}, "spin_polarisation_at_fermi_level_percent": 12, "list_of_orders": [{"order": "parallel spins", "energy_meV_per_magnetic_atom": 0}, {"order": "no moments", "energy_meV_per_magnetic_atom": 22}]}, "ground_state": {"method": "r²SCAN", "program": "dft", "energy_above_hull_meV_per_atom": 35}, "notes_on_the_results": {"notes": ["A rougher run with slight opposed spins ended close enough in energy to parallel spins that those may not be the lowest, so the kind of order isn't decided.", "By their coarse meshes of k-points, the list's energies can be several meV off.", "DFT often gives a metal weak moments that the real one lacks, so this one's may not be real.", "This is the lowest state found from seven collinear starts. The list's distances and energies, per magnetic atom, are from rougher runs with fewer k-points, on the structure relaxed from parallel spins. With the two compared states relaxed and with the full k-points, the best other state lies 15.6 meV per magnetic atom higher. One rougher run, whose opposed spins are slight within the atomic spheres, ended 4.0 meV per magnetic atom above parallel spins, and isn't counted among the other states. So parallel spins may lead by less or not at all. The atoms that count as magnetic here are 1/4 of the Y."]}}